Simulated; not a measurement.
{"fragment": "Rh(CH2CHCH2)(CO)2", "formula": "RhC5H5O2", "covered_by": "Si*, 20 in the cell, or 12.6 a nm²", "face": "MnP-type RhSi(011)", "about": "Part of a network of reactions for the thermal atomic layer deposition of RhSi on itself. The slab was cut from the crystal at rev-vdW-DF2's lattice (a = 5.570, b = 3.107, c = 6.393 Å), and is 7.0 Å thick, with its lowest 50% of atoms held and Si outermost. In rev-vdW-DF2 it had the lowest surface energy of 38 endings of 9 low-index faces that aren't polar, each in its smallest cell, at chemical potentials midway between those of the film's equilibria with its two neighbouring solids. In rev-vdW-DF2's tests of this slab with Cl, CO and an adatom, a finer k-mesh than the energies' moved an energy of adsorption by up to 0.02 eV (1.2%), and more held layers by 0.05 eV (3.8%), where the percentages are of those energies' mean size. The film is taken to be this form of the crystal, though it may grow in another, or be amorphous.", "method": "Plane-wave PAW DFT in our DFT code. rev-vdW-DF2 made the structures and vibrations, from starts that learned potentials proposed, and r²SCAN+rVV10, optB88-vdW and RPBE are single points on those structures. optB88-vdW is close kin to rev-vdW-DF2, so their agreement shows little. RPBE has no dispersion, so it binds large fragments too weakly, to the slab and to each other. A star marks what is adsorbed. Energies are electronic, with no zero-point energy unless they say so. PET-MAD ran with D3 dispersion. The slab is Rh48Si48, with its lowest 48 atoms held, in a cell of 1.58 nm² by 27.5 Å, with a dipole correction. Its k-mesh is 2×2 shifted for structures and 2×2 shifted for energies, which are extrapolated from a Gaussian smearing of 0.2 eV. Each energy had a search for lower electronic states. rev-vdW-DF2's also tested for a magnet, and the other methods have spin only where it found one. In a bond or a structure the slab's atoms are marked (s) and the layer's (l), and z is from the slab's highest atom under the layer alone. Atoms count as bonded within 1.22 times the sum of their covalent radii plus 0.1 Å, and hollows of different stacking aren't told apart. Wavenumbers are with the slab held still, so by the reduced mass the stretch of a bond to one of its atoms is too low, by up to about half where that atom is much the lighter. The layer is held still too, so the stretch of a heavy atom's bond to one of its light atoms can be several times too low. The layer serves as the surface. Its atoms stay near their places in the lowest arrangement found in which all touch the slab, and none of the slab's moves by over about 1.8 Å. Each energy is taken against that layer alone. Whatever the equation names is added to the whole layer. Whether such a layer would form, or last at a process's temperature, isn't tested here.", "the_layer_alone_in_rev-vdW-DF2": {"copies_by_their_bonds": {"Si to 2 Rh and 1 Si": 8, "Si to 1 Rh and 1 Si": 7, "Si to 1 Si": 3, "Si to 2 Rh": 1, "Si to 1 Rh and 2 Si": 1}, "contacts_of_bonding_length_between_copies": {"Si–Si": 27}}, "known_errors": ["Against 9 binding energies of H, O and small molecules on Ru, Rh and Ir, derived from measurements, the mean absolute error was 0.33 eV (29% of the mean size) in rev-vdW-DF2, 0.49 (43%) in r²SCAN+rVV10, 0.33 (29%) in optB88-vdW and 0.29 (25%) in RPBE. In rev-vdW-DF2, all of them were too strong. RPBE's error is mostly that of NH₃ and two alkanes, which it binds too weakly or not at all. In rev-vdW-DF2, 7 differences between them of over 0.2 eV (0.61 on average) were 25% off, and 100% had the right sign. So rev-vdW-DF2 missed our pass mark (0.2 eV and 25%, with differences under 50% off and 85% right in sign). Trends between faces are barely tested. No measured case had a halogen, a precursor or a large ligand, or was on Mo or a compound.", "In all 26 whole reactions that were checked against tabulated enthalpies (of metal halides, carbonyls and RuO₄), all four methods put the way from the gaseous precursor to the film too far uphill, by a mean 1.6 to 1.9 eV a molecule (47% to 57% of the mean size). Their spread doesn't show this error, and how it's shared among the steps is unknown.", "That check is of clean faces. Among spectators only two values were checked, water's binding among O on Ru and CO's barrier to burning among O on Rh (with 0.44 of a layer, against the measured 0.5), and the mean absolute error was 0.18 eV (20% of the mean size) in rev-vdW-DF2, 0.33 (37%) in r²SCAN+rVV10, 0.18 (21%) in optB88-vdW and 0.27 (30%) in RPBE. These are too few for a pass.", "A lower arrangement may exist. A fragment that is no step's reactant has seldom had such a start.", "Of 161 random states and tops on covered faces, a search twice as long from another seed found one lower by over 0.1 eV for 29 (18%), by 1.12 eV at most, and only a higher one for 25. It found one for 1 of the 2 that had none.", "In 14 random cases with no spin in the narrower cells, VASP's r²SCAN+rVV10 gave the saddles' heights over their two ends within 0.008 eV of this program's on average (1.0% of their mean size), and 0.04 eV at worst."], "search": "The learned potential PET-MAD relaxed 112 starts, and then 96 changes to the lowest. The starts brought the free molecule down onto the layer, and as that could bond its centre to the surface, 72 more were docked. Another learned potential relaxed the lowest again, with more starts. DFT relaxed 5 of the proposed structures.", "reaction": "Rh(CH2CHCH2)(CO)2(g) → Rh(CH2CHCH2)(CO)2*", "its_energy_eV": {"covered": {"rev-vdW-DF2": -1.91, "r²SCAN+rVV10": -2.15, "optB88-vdW": -1.95, "RPBE": -0.61, "range": "1.54 eV, 93% of their mean size (0.24 eV without RPBE)", "signs": "agree"}, "clean": {"rev-vdW-DF2": -2.82, "r²SCAN+rVV10": -3.15, "optB88-vdW": -2.73, "RPBE": -1.04}}, "rise_from_the_clean_face_eV": {"rev-vdW-DF2": 0.91, "r²SCAN+rVV10": 1.0, "optB88-vdW": 0.78, "RPBE": 0.43, "range": "0.57 eV, 73% of their mean size (0.22 eV without RPBE)", "signs": "agree"}, "in_rev-vdW-DF2": {"bonded": "Rh to 2 Si; C to 1 Si", "bonded_on_the_clean_face": "Rh to 4 Rh and 2 Si; C to 1 Si; C to 1 Rh (×2)", "bonds_to_the_slab_Å": {"Rh1–Si(l)": [2.4, 2.43], "C2–Si(l)": [1.92]}, "own_bonds_Å": {"Rh1–C5": 2.31, "C2–C5": 1.52, "Rh1–C7": 2.26, "C5–C7": 1.4, "Rh1–C10": 1.92, "C10–O11": 1.16, "Rh1–C12": 1.92, "C12–O13": 1.16}, "bader_charge_e": -1.03, "bader_charges_e": {"Rh1": 0.04, "C2": -0.61, "C5": -0.07, "C7": -0.12, "C10": 0.94, "O11": -1.13, "C12": 0.93, "O13": -1.14}, "work_function_eV": {"the_layer_alone": 4.66, "with_it": 4.54}, "structure_Å": "Rh1 0.00 0.00 3.36; C2 -3.10 0.55 4.33; H3 -3.37 -0.49 4.60; H4 -3.78 1.20 4.91; C5 -1.66 0.85 4.71; H6 -1.38 0.48 5.71; C7 -0.91 1.90 4.18; H8 -0.13 2.37 4.78; H9 -1.32 2.53 3.38; C10 1.67 0.42 4.22; O11 2.66 0.62 4.76; C12 -0.11 -1.86 3.82; O13 -0.18 -2.96 4.16; Si(l) 0.63 0.69 1.15; Si(l) -1.60 -0.45 1.59; Si(l) -3.47 0.76 2.47"}, "doubts": ["Some of these results are doubtful; see the notes after them."], "notes_on_the_results": {"doubts": ["In rev-vdW-DF2 1 of 5 starts of Rh(CH2CHCH2)(CO)2* didn't stay as they were. The lowest of those became Rh(CO)2* + CH2CHCH2*, 0.10 eV above the given state, which may be short-lived."]}, "run_times": ["a search for a fragment's layers with the learned potential PET-MAD (132 atoms): 6,828 s on 16 vCPUs (AMD EPYC).", "anneals by molecular dynamics, and relaxations with a learned potential, and not DFT (116 atoms): 104 s on one shared H100.", "relaxations with a learned potential, and not DFT, 2 runs (116 to 129 atoms): 1 to 33 s each on one shared H100.", "rev-vdW-DF2 relaxation of a slab in our DFT code, 10 runs (116 to 129 atoms): 96 to 1,079 s each on 16 vCPUs (AMD EPYC, Intel Xeon).", "rev-vdW-DF2 single point on a slab in our DFT code, with a search for lower electronic states, 4 runs (116 to 129 atoms): 54 to 609 s each on 16 vCPUs (AMD EPYC, Intel Xeon).", "a search for a fragment's poses with the learned potential PET-MAD (129 atoms): 1,900 s on 16 vCPUs (AMD EPYC).", "r²SCAN+rVV10 single point on a slab in our DFT code, with a search for lower electronic states, 2 runs (116 to 129 atoms): 153 to 188 s each on 16 vCPUs (AMD EPYC).", "optB88-vdW single point on a slab in our DFT code, with a search for lower electronic states, 2 runs (116 to 129 atoms): 62 to 109 s each on 16 vCPUs (AMD EPYC, Intel Xeon).", "RPBE single point on a slab in our DFT code, with a search for lower electronic states, 2 runs (116 to 129 atoms): 56 to 108 s each on 16 vCPUs (Intel Xeon).", "rev-vdW-DF2 force constants of an adsorbate by finite differences in our DFT code, 3 runs (129 atoms): 588 to 747 s each on 16 vCPUs (AMD EPYC)."]}